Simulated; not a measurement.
{"formula": "La6Pd13Cd4", "space_group": "Im-3m", "property": "optical response and colour of a metal", "method": {"name": "r²SCAN", "program": "dft", "known_error": "In our tests on 21 metals, its reflectance near 633 nm missed the measured one by 4 percentage points in the median, but by 19 to 28 in copper, TiN and AuAl₂, and in an earlier test by 38 in VN."}, "notes": ["The spectrum is that of independent particles, without local fields or spin–orbit coupling. The free electrons' damping isn't calculated, but taken as 0.1 eV. The transitions between bands are smeared by 0.1 eV, and their lifetimes, which would smooth peaks and dips, are left out.", "A reflectance is a flat surface's at normal incidence, and the colour is that of its mirror reflection in daylight. They and ε are means over polarisations. The film is free-standing and has that mean ε, and the sunlight is AM1.5G. The sphere is far smaller than the wavelength, and a value for a range is a mean over photon energy.", "r²SCAN misplaces the f levels of La, so the transitions from or to them are unreliable.", "The lowest plasmon is taken as the first energy at which ε₁ rises through zero with an ε₂ under 2, or under 5 if that zero is sharp. The strongest peak of energy loss can lie far higher. Over 8 eV ε₁ often grazes zero, so the plasmon can be many eV wide, and another zero could have counted. Its energy hasn't been tested against measurement."], "values": {"unscreened_plasma_energy_of_free_electrons_eV": 2.61, "lowest_plasmon_eV": 10.77, "interband_onset_eV": null, "reflectance_percent": {"450 nm": 47, "550 nm": 51, "633 nm": 50, "650 nm": 51}, "permittivity_at_633_nm": {"ε1": 1.1, "ε2": 17}, "interband_ε2": {"0.5 eV": 41, "0.75 eV": 53, "1 eV": 29, "1.25 eV": 25, "1.5 eV": 25, "2 eV": 17, "3 eV": 11, "5 eV": 6.6}, "colour_CIELAB": {"L*": 76, "a*": -3, "b*": 4, "C*": 5}, "sunlight_absorbed_by_an_opaque_piece_percent": 46, "daylight_through_a_10_nm_film_percent": 26, "absorption_of_a_small_sphere_in_water_um2_per_um3": {"400 to 700 nm": 17, "700 to 1350 nm": 5.4}, "mean_interband_ε2_from_800_to_2500_nm": 35}, "structure": {"cell": {"a": 9.896}, "sites": [["La", "12e", 0.3046, 0, 0], ["Pd", "2a", 0, 0, 0], ["Pd", "24h", 0, 0.3408, 0.3408], ["Cd", "8c", 0.25, 0.25, 0.25]], "relaxed_in": "r²SCAN", "starting_structure": "a calculated one from the Open Quantum Materials Database"}, "ground_state": {"method": "r²SCAN", "program": "dft", "energy_above_hull_meV_per_atom": 0, "magnetic_order": "none"}, "notes_on_the_results": {"notes": ["The mean ε₁ first rises through zero at 0.40 eV, but with an ε₂ of 51 that is too damped to count as a plasmon. The lowest zero that is sharp, or has little loss, is the plasmon at 10.77 eV.", "Up to 8 eV, the mean ε₂ of the transitions between bands has a local peak of 56 at 0.7 eV. It is already over 1 at 0.3 eV, the lowest energy that is looked at, so no onset is given. A clear window, in which it stays under 1 just above the plasmon, is looked for only where the plasmon lies under 5 eV.", "The absorption of a small sphere of it in water has no strong, clear peak between 0.5 and 5 eV, but rises to 78 μm² per μm³ by 5 eV. The sphere's plasmon needs ε₁ near −3.5 and a small ε₂."]}, "run_times": {"this_property": ["r²SCAN single point with independent-particle optics (23 atoms, 5×5×5 k-mesh, 465 bands, k·p interpolation between the k-points): 4.1 min on 4 vCPUs (AMD EPYC)."]}}